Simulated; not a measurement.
{"material": "RuAl(110) on Mo-ended Mo₂B(001) (CuAl₂ structure)", "family": "metal films on borides", "design": {"metal": "RuAl(110)", "substrate": "Mo2B(001):Mo"}, "interface": "RuAl(110) on Mo-ended Mo₂B(001) (CuAl₂ structure)", "metal_structure": "caesium chloride", "model": "A clean film on a clean face, at 0 K. It is strained to a common cell with at least six of its atoms to a layer, and never to a smaller one or a multiple of that, even where the two lattices match, so it usually meets the face at many different sites. The work of adhesion is the work to part them, or twice the metal's surface energy if that is less. The contact angle follows from it by the Young–Dupré equation.", "method": "r²SCAN+rVV10 with PAW at 450 eV, in the DFT code. The learned potential PET-MAD searched for the face's reconstruction and the film's placing, and DFT relaxed the lowest that it found, with the ceramic's lower half held and the film's outer layers rigid. There is no dipole correction. The metal's surface energy is for the film's own strain, by r²SCAN+rVV10, with its own PAW datasets and a smooth cutoff centred on 450 eV. The crystal was strained in the plane as the film is, and its planes' spacing was relaxed. A slab of eight such planes, with one cell in the plane and so no room to reconstruct, was relaxed, and counted from that crystal. With no strain that method gives 2.72 J/m², against 2.70 at 450 eV in the DFT code. Each material's crystal, the ceramic's surface energy and an insulator's band edges were calculated once beforehand, and aren't among this design's timed runs. The crystals and edges are from the DFT code, and a surface energy whose method isn't given above is from the DFT code.", "check_against_measurements": {"summary": "The work of adhesion was compared with published wetting, mostly read at second hand (Samsonov 1973, Passerone 2006 and 2007, and others). Nearly all is of liquid drops, whose works were divided by 0.78, the median ratio of the liquids' measured tensions to the calculated surface energies. On 18 pairs, changes were 1.21 J/m² off, against 1.36 for predicting none. All 18 were calculated to wet fully, though 13 were measured at over 90°, perhaps on oxidised faces. Each value is then twice the metal's surface energy, whatever the substrate. With one disputed pair, Cu on TiB₂, the method is no better than predicting no change. The height is unchecked. Those pairs are all on TiB₂, ZrB₂ and HfB₂, so the other borides are unchecked, as are films of Sb, Bi and compounds.", "properties": {"work of adhesion": {"bar": "missed, with an error in a change of 1.21 J/m² where at most 0.45 was allowed, and 55% of signs right where 80% were needed", "least_change_taken_as_resolved": "1.3 J/m²"}}}, "warnings": ["This face's ending names its highest atoms, or an ionic crystal's highest cation, which needn't make up its whole outer plane.", "The film is perfectly ordered, and none of its elements is let gather at a face. Its contact angle is only formal."], "caution": "Some of these results are doubtful; see the notes after them.", "work_of_adhesion_J_per_m2": 4.99, "work_to_part_J_per_m2": 4.99, "work_to_part_before_sides_relax_J_per_m2": 5.56, "work_to_part_by_PET_MAD_J_per_m2": 4.35, "given_back_as_sides_relax_J_per_m2": {"film": 0.42, "ceramic": 0.16}, "contact_angle_degrees": 26, "metal_surface_energy_J_per_m2": 2.63, "ceramic_surface_energy_mean_of_both_faces_J_per_m2": 3.36, "first_layer_above_highest_ceramic_atom_angstrom": 2.29, "first_layer_to_nearest_ceramic_atom": {"Al–Mo": {"least_angstrom": 2.63, "mean_angstrom": 2.68, "film_atoms": 8, "film_atoms_near_the_least": 8, "near_means_within_angstrom": 0.35}, "Al–B": {"least_angstrom": 3.93, "mean_angstrom": 3.94, "film_atoms": 8, "film_atoms_near_the_least": 8, "near_means_within_angstrom": 0.35}, "Ru–Mo": {"least_angstrom": 2.58, "mean_angstrom": 2.65, "film_atoms": 8, "film_atoms_near_the_least": 8, "near_means_within_angstrom": 0.35}, "Ru–B": {"least_angstrom": 3.35, "mean_angstrom": 3.73, "film_atoms": 8, "film_atoms_near_the_least": 6, "near_means_within_angstrom": 0.35}}, "in_the_top_angstrom_of_a_cell_of_the_bare_face": "4 Mo and 1 B", "area_angstrom2": 91.7, "film_principal_strains": [-0.0149, -0.0712], "angle_as_laid_between_film_shortest_in_plane_bond_and_face_shortest_repeat_degrees": 33.7, "k_mesh": [5, 2, 1], "crystals": ["Mo₂B is indexed in I4/mcm, with a = 5.530 Å, c = 4.740 Å, as DFT relaxed it. It started from the Crystallography Open Database's entry 1511240, which PET-MAD relaxed first.", "RuAl is indexed in Pm-3m, with a = 2.977 Å, as DFT relaxed it. It started from the Crystallography Open Database's entry 1527371, which PET-MAD relaxed first."], "structure_relaxed_by_PET_MAD": {"cell_angstrom": [[5.53, 0.0, 0.0], [0.0, 16.59, 0.0], [0.0, 0.0, 27.641]], "elements": ["Mo", "Mo", "Mo", "Mo", "Mo", "Mo", "Mo", "Mo", "Mo", "Mo", "Mo", "Mo", "B", "B", "B", "B", "B", "B", "Mo", "Mo", "Mo", "Mo", "Mo", "Mo", "Mo", "Mo", "Mo", "Mo", "Mo", "Mo", "B", "B", "B", "B", "B", "B", "Mo", "Mo", "Mo", "Mo", "Mo", "Mo", "Mo", "Mo", "Mo", "Mo", "Mo", "Mo", "B", "B", "B", "B", "B", "B", "Mo", "Mo", "Mo", "Mo", "Mo", "Mo", "Mo", "Mo", "Mo", "Mo", "Mo", "Mo", "B", "B", "B", "B", "B", "B", "Al", "Al", "Al", "Al", "Al", "Al", "Al", "Al", "Ru", "Ru", "Ru", "Ru", "Ru", "Ru", "Ru", "Ru", "Al", "Al", "Al", "Al", "Al", "Al", "Al", "Al", "Ru", "Ru", "Ru", "Ru", "Ru", "Ru", "Ru", "Ru", "Al", "Al", "Al", "Al", "Al", "Al", "Al", "Al", "Ru", "Ru", "Ru", "Ru", "Ru", "Ru", "Ru", "Ru", "Al", "Al", "Al", "Al", "Al", "Al", "Al", "Al", "Ru", "Ru", "Ru", "Ru", "Ru", "Ru", "Ru", "Ru"], "positions_angstrom": [[3.795, 15.642, 13.275], [3.809, 4.531, 13.343], [3.628, 10.046, 13.351], [0.868, 14.84, 13.354], [1.046, 3.76, 13.337], [1.034, 9.246, 13.275], [1.717, 12.054, 13.337], [1.734, 0.953, 13.277], [1.912, 6.538, 13.352], [4.485, 12.836, 13.343], [4.663, 1.753, 13.348], [4.502, 7.354, 13.276], [2.71, 13.836, 12.196], [2.822, 2.757, 12.194], [2.766, 8.295, 12.068], [5.531, 0.0, 12.075], [5.586, 5.543, 12.206], [5.473, 11.052, 12.205], [0.91, 12.895, 10.955], [0.951, 1.861, 10.938], [0.929, 7.352, 10.967], [3.678, 11.991, 10.955], [3.695, 0.943, 10.965], [3.718, 6.434, 10.94], [4.58, 14.733, 10.939], [4.621, 3.7, 10.954], [4.604, 9.242, 10.966], [1.834, 15.647, 10.967], [1.852, 4.6, 10.956], [1.812, 10.156, 10.937], [2.753, 13.819, 9.744], [2.78, 2.773, 9.744], [2.767, 8.295, 9.809], [0.001, -0.0, 9.799], [0.014, 5.524, 9.732], [-0.013, 11.068, 9.733], [3.703, 15.653, 8.545], [3.703, 4.593, 8.545], [3.703, 10.123, 8.545], [0.938, 14.763, 8.545], [0.938, 3.702, 8.545], [0.938, 9.233, 8.545], [1.828, 11.998, 8.545], [1.828, 0.938, 8.545], [1.828, 6.468, 8.545], [4.593, 12.888, 8.545], [4.593, 1.828, 8.545], [4.593, 7.358, 8.545], [0.0, 16.59, 7.391], [0.0, 5.53, 7.391], [0.0, 11.06, 7.391], [2.765, 13.825, 7.383], [2.765, 2.765, 7.383], [2.765, 8.295, 7.383], [0.929, 12.898, 6.202], [0.929, 1.838, 6.202], [0.929, 7.368, 6.202], [3.692, 11.989, 6.202], [3.692, 0.929, 6.202], [3.692, 6.459, 6.202], [4.601, 14.752, 6.202], [4.601, 3.692, 6.202], [4.601, 9.222, 6.202], [1.838, 15.661, 6.202], [1.838, 4.601, 6.202], [1.838, 10.131, 6.202], [2.765, 13.825, 5.5], [2.765, 2.765, 5.5], [2.765, 8.295, 5.5], [0.0, 16.59, 5.506], [0.0, 5.53, 5.506], [0.0, 11.06, 5.506], [7.018, 10.402, 15.727], [6.798, 6.237, 15.866], [6.796, 2.106, 15.727], [7.012, 14.532, 15.871], [9.78, 10.406, 15.863], [9.557, 6.231, 15.73], [9.562, 2.111, 15.857], [9.787, 14.524, 15.733], [8.452, 12.449, 15.575], [8.286, 8.315, 15.443], [8.123, 4.192, 15.578], [8.293, 0.019, 15.464], [5.69, 12.486, 15.58], [5.521, 8.321, 15.467], [5.362, 4.152, 15.576], [5.526, 0.02, 15.442], [6.959, 12.475, 17.858], [6.915, 8.314, 17.792], [6.858, 4.18, 17.857], [6.901, 0.019, 17.791], [9.724, 12.46, 17.855], [9.665, 8.326, 17.791], [9.622, 4.165, 17.854], [9.681, 0.031, 17.791], [8.314, 10.393, 17.879], [8.265, 6.247, 17.882], [8.239, 2.096, 17.878], [8.342, 14.545, 17.881], [5.576, 10.391, 17.88], [5.472, 6.249, 17.88], [5.5, 2.099, 17.877], [5.55, 14.542, 17.884], [6.907, 10.392, 20.036], [6.907, 6.245, 20.036], [6.907, 2.097, 20.036], [6.907, 14.54, 20.036], [9.672, 10.392, 20.036], [9.672, 6.245, 20.036], [9.672, 2.097, 20.036], [9.672, 14.54, 20.036], [8.29, 12.466, 20.036], [8.29, 8.319, 20.036], [8.29, 4.171, 20.036], [8.29, 0.024, 20.036], [5.525, 12.466, 20.036], [5.525, 8.319, 20.036], [5.525, 4.171, 20.036], [5.525, 0.024, 20.036], [6.907, 12.466, 22.141], [6.907, 8.319, 22.141], [6.907, 4.171, 22.141], [6.907, 0.024, 22.141], [9.672, 12.466, 22.141], [9.672, 8.319, 22.141], [9.672, 4.171, 22.141], [9.672, 0.024, 22.141], [8.29, 10.392, 22.141], [8.29, 6.245, 22.141], [8.29, 2.097, 22.141], [8.29, 14.54, 22.141], [5.525, 10.392, 22.141], [5.525, 6.245, 22.141], [5.525, 2.097, 22.141], [5.525, 14.54, 22.141]]}, "structure_relaxed_by_DFT": {"cell_angstrom": [[5.53, 0.0, 0.0], [0.0, 16.59, 0.0], [0.0, 0.0, 27.641]], "elements": ["Mo", "Mo", "Mo", "Mo", "Mo", "Mo", "Mo", "Mo", "Mo", "Mo", "Mo", "Mo", "B", "B", "B", "B", "B", "B", "Mo", "Mo", "Mo", "Mo", "Mo", "Mo", "Mo", "Mo", "Mo", "Mo", "Mo", "Mo", "B", "B", "B", "B", "B", "B", "Mo", "Mo", "Mo", "Mo", "Mo", "Mo", "Mo", "Mo", "Mo", "Mo", "Mo", "Mo", "B", "B", "B", "B", "B", "B", "Mo", "Mo", "Mo", "Mo", "Mo", "Mo", "Mo", "Mo", "Mo", "Mo", "Mo", "Mo", "B", "B", "B", "B", "B", "B", "Al", "Al", "Al", "Al", "Al", "Al", "Al", "Al", "Ru", "Ru", "Ru", "Ru", "Ru", "Ru", "Ru", "Ru", "Al", "Al", "Al", "Al", "Al", "Al", "Al", "Al", "Ru", "Ru", "Ru", "Ru", "Ru", "Ru", "Ru", "Ru", "Al", "Al", "Al", "Al", "Al", "Al", "Al", "Al", "Ru", "Ru", "Ru", "Ru", "Ru", "Ru", "Ru", "Ru", "Al", "Al", "Al", "Al", "Al", "Al", "Al", "Al", "Ru", "Ru", "Ru", "Ru", "Ru", "Ru", "Ru", "Ru"], "positions_angstrom": [[3.779, 15.649, 13.246], [3.83, 4.58, 13.272], [3.582, 10.086, 13.31], [0.808, 14.796, 13.309], [1.073, 3.716, 13.269], [1.023, 9.244, 13.247], [1.694, 12.011, 13.268], [1.747, 0.952, 13.246], [1.966, 6.497, 13.308], [4.463, 12.88, 13.272], [4.718, 1.797, 13.309], [4.519, 7.357, 13.247], [2.678, 13.839, 12.135], [2.851, 2.757, 12.132], [2.768, 8.297, 12.04], [5.53, 0.002, 12.047], [5.617, 5.543, 12.14], [5.444, 11.051, 12.138], [0.894, 12.878, 10.904], [0.973, 1.841, 10.898], [0.94, 7.347, 10.932], [3.661, 12.008, 10.905], [3.704, 0.948, 10.932], [3.741, 6.455, 10.902], [4.557, 14.751, 10.902], [4.637, 3.715, 10.904], [4.595, 9.245, 10.932], [1.825, 15.644, 10.932], [1.87, 4.585, 10.902], [1.792, 10.138, 10.899], [2.743, 13.822, 9.738], [2.788, 2.769, 9.739], [2.766, 8.296, 9.784], [-0.001, 0.0, 9.779], [0.022, 5.527, 9.732], [-0.022, 11.064, 9.733], [3.703, 15.653, 8.545], [3.703, 4.593, 8.545], [3.703, 10.123, 8.545], [0.938, 14.763, 8.545], [0.938, 3.702, 8.545], [0.938, 9.233, 8.545], [1.828, 11.998, 8.545], [1.828, 0.938, 8.545], [1.828, 6.468, 8.545], [4.593, 12.888, 8.545], [4.593, 1.828, 8.545], [4.593, 7.358, 8.545], [0.0, 16.59, 7.391], [0.0, 5.53, 7.391], [0.0, 11.06, 7.391], [2.765, 13.825, 7.383], [2.765, 2.765, 7.383], [2.765, 8.295, 7.383], [0.929, 12.898, 6.202], [0.929, 1.838, 6.202], [0.929, 7.368, 6.202], [3.692, 11.989, 6.202], [3.692, 0.929, 6.202], [3.692, 6.459, 6.202], [4.601, 14.752, 6.202], [4.601, 3.692, 6.202], [4.601, 9.222, 6.202], [1.838, 15.661, 6.202], [1.838, 4.601, 6.202], [1.838, 10.131, 6.202], [2.765, 13.825, 5.5], [2.765, 2.765, 5.5], [2.765, 8.295, 5.5], [0.0, 16.59, 5.506], [0.0, 5.53, 5.506], [0.0, 11.06, 5.506], [7.024, 10.398, 15.678], [6.815, 6.243, 15.833], [6.795, 2.102, 15.678], [7.001, 14.537, 15.836], [9.763, 10.397, 15.836], [9.555, 6.232, 15.682], [9.584, 2.1, 15.834], [9.795, 14.527, 15.683], [8.472, 12.466, 15.482], [8.288, 8.312, 15.397], [8.11, 4.17, 15.487], [8.297, 0.022, 15.437], [5.709, 12.464, 15.488], [5.52, 8.323, 15.439], [5.348, 4.169, 15.483], [5.53, 0.017, 15.397], [6.959, 12.48, 17.785], [6.915, 8.306, 17.757], [6.858, 4.184, 17.784], [6.902, 0.011, 17.758], [9.724, 12.453, 17.783], [9.665, 8.331, 17.759], [9.623, 4.158, 17.783], [9.683, 0.036, 17.758], [8.307, 10.395, 17.826], [8.272, 6.242, 17.828], [8.239, 2.095, 17.827], [8.345, 14.542, 17.827], [5.578, 10.39, 17.828], [5.473, 6.247, 17.827], [5.51, 2.1, 17.825], [5.544, 14.537, 17.829], [6.908, 10.392, 19.967], [6.908, 6.245, 19.967], [6.908, 2.097, 19.967], [6.908, 14.54, 19.967], [9.674, 10.392, 19.967], [9.674, 6.245, 19.967], [9.674, 2.097, 19.967], [9.674, 14.54, 19.967], [8.291, 12.466, 19.967], [8.291, 8.318, 19.967], [8.291, 4.171, 19.967], [8.291, 0.023, 19.967], [5.526, 12.466, 19.967], [5.526, 8.318, 19.967], [5.526, 4.171, 19.967], [5.526, 0.023, 19.967], [6.908, 12.466, 22.072], [6.908, 8.318, 22.072], [6.908, 4.171, 22.072], [6.908, 0.023, 22.072], [9.674, 12.466, 22.072], [9.674, 8.318, 22.072], [9.674, 4.171, 22.072], [9.674, 0.023, 22.072], [8.291, 10.392, 22.072], [8.291, 6.245, 22.072], [8.291, 2.097, 22.072], [8.291, 14.54, 22.072], [5.526, 10.392, 22.072], [5.526, 6.245, 22.072], [5.526, 2.097, 22.072], [5.526, 14.54, 22.072]]}, "notes_on_the_results": {"warnings": ["To fit the cell, the film's area is reduced by over 5%, and it's strained by over 7% in one direction, far more than a thick film would hold. The metal's surface energy is that strained film's. The comparison with measurements used unstrained ones, so it doesn't test this one.", "The work to part, the contact angle and any cap on the work of adhesion are the strained film's too. A thick film or a drop would shed the strain, and its values would need a less strained cell."]}, "run_times": ["search of a film's placings with PET-MAD (136 atoms): 89 s on 16 vCPUs (AMD EPYC).", "r²SCAN+rVV10 relaxation of a slab, 5 runs (64 to 136 atoms): 84 to 1,212 s each on 16 vCPUs (AMD EPYC, Intel Xeon).", "r²SCAN+rVV10 relaxation of a metal's crystal and slab, 2 runs (16 atoms): 33 to 61 s each on 16 vCPUs (AMD EPYC, Intel Xeon)."]}